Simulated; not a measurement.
{"formula": "Li3USn2S6", "space_group": "C2/m", "property": "relaxed structure and formation energy", "method": {"name": "r²SCAN", "program": "dft", "known_error": "On compounds of Pa to Cm in our tests, with or without rVV10, it missed over 50 measured formation enthalpies by 0.07 to 0.08 eV per atom and 147 volumes by 2.2% on average. Its competing phases and elements may have used any of our builds. Put on one zero, their energies agreed within 0.13 meV per atom in nine of ten, but about one magnetic run in fifty ended in another state."}, "notes": ["A learned potential took the relaxation's first steps, and DFT finished it. No distortion of lower symmetry was looked for, except any that an order of spins or orbitals brings, so the crystal may be unstable against one.", "The values with spin–orbit coupling rest on a further run, with no atom moved and the spins started along c. All the others leave it out. With Pa to Cm we haven't tested the coupling's effect on the formation energy against measurement, and it can differ much between functionals and between programs.", "The hull is built from a list of measured and predicted phases of these elements, in the same method. Most of those were relaxed by a learned potential and then loosely by DFT, which in a few left the potential's cell as it was.", "In our tests the cohesive energies of Th to Cm missed by up to 1 eV per atom.", "A label such as Li1 counts that element's sites, in the structure's order.", "The formation energy is relative to bcc Li, α-U, grey Sn and orthorhombic S₈.", "Our list of phases has no other structure of this formula, so none was compared.", "A partly filled 5f shell has several states in r²SCAN, and a calculation can end in one that is up to 0.1 eV per atom above the lowest, with another gap and another ranking of the magnetic orders.", "The moments on uranium are the spins alone, without the orbital moment, which opposes the spin and is usually as large or larger. The real moments on uranium, and their order, may be quite different, or they may vanish.", "Uranium has no stable isotope, so this crystal is radioactive.", "Its gap is called direct or indirect in the zone of the magnetic cell, which is twice as large as the crystal's primitive cell and folds its bands. r²SCAN puts the filled 5f levels of uranium too high and the empty ones too low, so the real gap may be much wider than r²SCAN's.", "With spin–orbit coupling a gap in r²SCAN is usually too narrow, so it needn't be nearer the real one than the gap without.", "r²SCAN can choose the wrong magnetic order, or give one to a crystal that really has none."], "values": {"formation_energy_eV_per_atom": -1.183, "energy_above_hull_meV_per_atom": 49, "cohesive_energy_eV_per_atom": 4.05, "band_gap_eV": 0.89, "gap_is_direct": false, "least_direct_gap_eV": 0.98, "density_g_per_cm3": 4.41, "volume_Å3_per_atom": 21.61, "magnetic_order": "antiferromagnetic", "kind_of_order_is_decided_in_this_method": true, "net_moment_μB_per_formula_unit": 0.0, "formation_energy_with_spin_orbit_eV_per_atom": -1.186, "band_gap_with_spin_orbit_eV": 0.75, "dimensions_of_bonding": 3, "is_polar": false, "nearest_neighbours_Å": {"Li–S": 2.6, "U–S": 2.62, "Sn–S": 2.86}, "neighbours": {"Li1": "6 S (4 at 2.74 and 2 at 2.88 Å) [LiS₆ octahedron, angles 84 to 96°]", "Li2": "6 S (2 at 2.60, 2 at 2.65 and 2 at 3.18 Å) [LiS₆ octahedron, uneven bonds, angles 78 to 95°]", "U": "6 S (2 at 2.62 and 4 at 2.64 Å) [US₆ octahedron]", "Sn": "6 S (2 at 2.86 and 4 at 2.87 Å) [SnS₆ octahedron, angles 80 to 96°]", "S1": "3 Li (2 at 2.60 and 1 at 2.88 Å), 1 U at 2.62 Å and 2 Sn at 2.87 Å", "S2": "1 U at 2.64 Å, 3 Li (1 at 2.65, 1 at 2.74 and 1 at 3.18 Å) and 2 Sn at 2.86 and 2.87 Å"}, "shortest_distances_of_other_pairs_Å": {"Li–Li": 3.56, "Li–U": 3.69, "Li–Sn": 3.85, "Sn–Sn": 3.99}, "lowest_mixture_of_other_formulas": [{"formula": "Li2US3", "space_group": "C2/m", "share_of_atoms": 0.5, "formation_energy_eV_per_atom": -1.695, "structure_is_from": "the Materials Project"}, {"formula": "SnS", "space_group": "Pnma", "share_of_atoms": 0.25, "formation_energy_eV_per_atom": -0.488, "structure_is_from": "the Materials Project"}, {"formula": "Li2SnS3", "space_group": "Cc", "share_of_atoms": 0.25, "formation_energy_eV_per_atom": -1.052, "structure_is_by_analogy": true}], "energy_above_that_mixture_meV_per_atom": 49}, "structure": {"cell": {"a": 6.962, "b": 12.268, "c": 6.469, "beta": 110.17}, "sites": [["Li", "2a", 0, 0, 0], ["Li", "4g", 0, 0.3548, 0], ["U", "2d", 0, 0.5, 0.5], ["Sn", "4h", 0, 0.1702, 0.5], ["S", "4i", 0.2649, 0, 0.7418], ["S", "8j", 0.2325, 0.3473, 0.7518]], "relaxed_in": "r²SCAN", "before_relaxation": {"source": "a calculated one from the Alexandria database", "space_group": "C2/m", "cell": {"a": 6.969, "b": 12.335, "c": 6.467, "beta": 109.86}, "sites": [["Li", "2a", 0, 0, 0], ["Li", "4g", 0, 0.3575, 0], ["U", "2d", 0, 0.5, 0.5], ["Sn", "4h", 0, 0.1711, 0.5], ["S", "4i", 0.264, 0, 0.7419], ["S", "8j", 0.2308, 0.3483, 0.7521]]}}, "notes_on_the_results": {"notes": ["Through its 6 S, each Li shares edges with 6 Li, 2 U and 4 Sn, and corners with 2 U and 4 Sn. Through its 6 S, U shares edges with 6 Li and 6 Sn, and corners with 6 Li. Through its 6 S, Sn shares edges with 6 Li, 3 U and 3 Sn, and corners with 6 Li.", "The Li₂SnS₃ in the mixture lies 8 meV per atom below a measured form, which is in space group C2/c (COD 4002128)."]}, "run_times": {"relaxation_and_ground_state": ["The learned potential PET-OMat, first guess at the structure, which DFT may not use (12 atoms): 8 s on 4 vCPUs (AMD EPYC).", "r²SCAN single point, 4 runs (12 atoms): from 12 s (80 k-points, light settings) to 27 s (80 k-points, spin-polarised, light settings) on 4 vCPUs (Intel Xeon), summing to 78 s.", "r²SCAN single point, 10 runs (spin-polarised): from 6 s (12 atoms, 96 k-points, light settings) to 27 s (24 atoms, 96 k-points) on 16 vCPUs, summing to 2.5 min.", "r²SCAN relaxation (12 atoms, 80 k-points, spin-polarised, 7 steps): 72 s on 16 vCPUs (Intel Xeon).", "r²SCAN single point with band energies, 3 runs (24 atoms, spin-polarised): from 13 s (24 k-points, bands at 10 k-points) to 1.7 min (96 k-points, bands at 97 k-points) on 16 vCPUs (Intel Xeon), summing to 2.5 min.", "r²SCAN+SOC single point with band energies, 2 runs (24 atoms, 24 k-points): 31 s (bands at 10 k-points) and 69 s (with a search for the band edges over many further k-points) on 16 vCPUs.", "Together these used 2.2 vCPU-hours."]}}